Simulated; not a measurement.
{"film": "amorphous InGaZnO₄ of low density (5.24 g/cm³)", "defect": "one H in an oxygen vacancy", "method": "Plane-wave PAW DFT in VASP 6.6.1, with the potentials In_d, Ga_d_GW, Zn, O and H, at 450 eV, in a periodic amorphous cell of about 72 metal atoms, made self-consistent at the one k-point (¼, ¼, ¼). Each run begins with a rough one in PBEsol, which in a charged cell gives a BRMIX warning, as it starts from neutral atoms. Every run is a single point at a structure that r²SCAN relaxed in our DFT code, in a cell that a learned potential had quenched. A defect's structure is a minimum from a search about one site. It needn't be the lowest there, nor its charge the stable one. The cell has one defect for about 100 O, and a uniform background cancels any charge. Its O are matched to the perfect film's by the least movement, which also names any vacant site, and a distance from the defect is from the nearest of that site and its H. r²SCAN and LAK are meta-GGAs, and HSE06 is a screened hybrid. A shift is a core electron's binding energy, as XPS sees it, less its element's mean in the perfect cell. An initial-state shift has no hole, and is that of the depth of r²SCAN's 1s level, for the metals too. A shift with the hole comes from the cost in total energy of taking an electron from one atom's O 1s, In 3d, Ga 2p or Zn 2p shell and out of the cell, while the valence electrons relax, without spin, and the atoms and the other core electrons are held. That cost less the 1s level's depth is set against its mean over eight O, or two atoms of that metal, drawn at random from the perfect cell, and the difference is added to the initial-state shift. A defect's cell is aligned with the perfect one on the levels of the half of the atoms that lie furthest from the defect. The atoms described are any hydroxyl's O, the nearest metal to any H on metal and, where electrons are trapped, the nearby metal or pair of metals whose spheres gain most s electrons in r²SCAN. Beside an H, those must also match the metals that hold the electrons in our DFT code. If that leaves no O or no metal, the most changed one is added, which is that within 4 Å whose 1s level the defect moves most, up or down. In, Ga and Zn count as bonded to O within 2.65, 2.35 and 2.5 Å, and to H within 2.45, 2.2 and 2.25, and H to O within 1.3.", "film's_making": "The film is modelled by 8 cubic, periodic and stoichiometric cells of 168 atoms, with no surface and no hydrogen of their own. A learned potential cooled each from a melt, at 10 K/ps from 1,900 to 700 K, in a swollen box that it then released, which left it less dense, with wider voids. r²SCAN relaxed the cells to zero pressure, though a cube keeps a shear stress of about 1 GPa, and aged them: it put a vacancy (neutral, and +2) or a proton at each O, or a hydride beside each metal atom, relaxed, undid that and relaxed again, and kept any form that was over 0.04 eV lower with no O–O or metal–metal bond. A wider search can still find lower ones. A sputtered or ALD film isn't made so, and its structure may differ.", "known_errors": "An initial-state shift can have the wrong sign beside a defect: in our first 450 or so defects, r²SCAN's hole added 0.4 to 1.0 eV at a hydroxyl, and took 0.3 to 1.0 eV from a metal with trapped electrons, 0.2 ± 0.1 from a hydride's metal and 0.1 ± 0.2 from an O beside a vacancy. Beside a charged defect that was alone, with no free carriers, the shifts would be roughly 0.2 eV higher for each positive charge and lower for each negative one, which can be 100% of them, and that isn't added. The few drawn atoms leave the zero of the shifts with a hole unsure by about 0.04 eV, or 8% of a shift of 0.5 eV. In five defects' cells, a cutoff of 600 eV or four k-points moved r²SCAN's shifts by at most 0.01 eV, or 2% of their mean size. Between gases, such shifts were within about 5% of those of PySCF with all electrons, though each metal had only two or three gases. No larger cell was tried, and no second code has repeated a film.", "lab_check": "Against hydroxyls' measured O 1s shifts in eight crystalline hydroxides and oxyhydroxides, r²SCAN's were 14% (0.16 eV) off on average, mostly too small, which passes our bar of 25%. LAK's and HSE06's were 12% off. In amorphous InGaZnO₄, ZnGa₂O₄ and ZnAl₂O₄, seven separations of O 1s from a metal's line, less the same in that metal's own oxide, were 92% (0.23 eV) off in r²SCAN, which misses that bar, though the sources themselves scatter by 0.1 to 0.3 eV. The shifts of metal–metal bonds in GaSe and InSe had the right sign and were 33% too small, but are too few for a test. No shift at a vacancy or a hydride was checked.", "series": "XPS shifts: single H atoms in oxygen vacancies in amorphous InGaZnO₄ of low density (5.24 g/cm³)", "cell": {"name": "cell 2, site 87, from a later search", "atoms_with_no_defect": "In24 Ga24 Zn24 O96", "side_Å": 13.11, "film's_density_g/cm³": 5.24}, "charge": "−1", "hydrogen_is": "H on metal", "metals_about_the_vacant_site_in_the_perfect_film": "In2Zn", "atoms_within_4_Å_of_the_defect_or_described_below,_by_their_numbers_in_this_cell,_xyz_in_Å": "the vacant site: -1.12 0.31 1.00; H 167: 0.00 0.00 0.00; In 0: -0.59 1.76 0.94; Zn 63: -1.18 -0.81 -0.82; In 1: -2.68 0.02 1.79; O 102: -2.53 -1.72 0.30; O 140: 0.89 0.74 -2.39; Ga 24: 1.87 1.73 -1.07; O 81: -2.30 0.70 -1.59; O 164: 1.98 1.93 0.80; O 101: 0.79 0.12 3.27; O 122: 0.09 2.85 -0.85; O 136: 1.79 -2.40 -0.29; O 88: -0.66 -1.94 -2.33; O 124: -2.31 3.15 0.40; O 132: -1.71 -0.11 4.09; O 127: -0.10 2.84 2.69; Ga 28: -0.21 -1.34 3.75; O 104: -0.34 -2.60 2.45; In 14: -0.85 1.96 -2.58; O 92: 3.36 0.45 -0.67; Zn 64: -0.40 1.40 4.26; Ga 37: 3.19 -1.37 -0.71; Zn 51: -1.68 -3.24 1.17; Ga 39: 1.16 -3.20 1.34; O 158: -3.60 -1.53 2.97; O 77: -4.33 1.53 2.31; Zn 50: -3.52 2.17 -1.09; Zn 57: 0.05 -0.77 -3.70; In 13: 0.56 -3.53 -1.68", "about_this_form": ["In r²SCAN this form's highest filled level lies over the conduction edge or within 0.3 eV of it, so in a larger cell the band may take its electrons.", "Its H is bonded as at charge +1, and metals nearby trap the two further electrons. Except in Ga-rich films with no In, such forms nearly always lie over their site's form at +1 in HSE06, even with the Fermi level at the conduction edge."], "atoms": [{"line": "O 1s of atom 77", "is": "the most changed O within 4 Å", "neighbours_(and_how_many_O_each_metal_has)": "Zn at 1.95 Å (4 O), Zn at 1.95 Å (4 O), In at 2.14 Å (6 O), In at 2.29 Å (4 O)", "from_the_defect_Å": 3.68, "in_the_perfect_film": "Zn at 1.98 Å (4 O), Zn at 1.99 Å (4 O), In at 2.17 Å (6 O), In at 2.19 Å (5 O)", "moved_from_there_Å": 0.13, "initial-state_shift_in_r²SCAN_eV": 0.3, "of_which_the_change_from_the_perfect_film_eV": -0.26, "shift_with_the_hole_eV": {"r²SCAN": 0.01, "LAK": -0.01, "HSE06": -0.01}}, {"line": "Zn 2p of atom 63", "is": "the nearest metal to an H on metal", "neighbours": "O at 1.96, 1.98 and 2.03 Å; H at 1.65 Å; nearest metal In at 3.13 Å", "from_the_defect_Å": 1.65, "in_the_perfect_film": "O at 2.00, 2.00, 2.07, 2.11 and 2.18 Å; nearest metal Zn at 2.95 Å", "moved_from_there_Å": 0.17, "initial-state_shift_in_r²SCAN_eV": 0.19, "of_which_the_change_from_the_perfect_film_eV": 0.64, "shift_with_the_hole_eV": {"r²SCAN": -0.22, "LAK": -0.27, "HSE06": -0.27}}, {"line": "In 3d of atom 1", "is": "a metal with a share of the trapped electrons", "neighbours": "O at 2.16, 2.29, 2.30 and 2.50 Å; nearest metal In at 2.84 Å", "from_the_defect_Å": 1.77, "in_the_perfect_film": "O at 2.05, 2.13, 2.16, 2.19 and 2.30 Å; nearest metal Zn at 2.99 Å", "moved_from_there_Å": 0.56, "s_electrons_gained_in_r²SCAN": 0.24, "initial-state_shift_in_r²SCAN_eV": 0.36, "of_which_the_change_from_the_perfect_film_eV": 0.2, "shift_with_the_hole_eV": {"r²SCAN": -0.25, "LAK": -0.2, "HSE06": -0.31}}, {"line": "In 3d of atom 0", "is": "a metal with a share of the trapped electrons", "neighbours": "O at 2.11, 2.21, 2.27 and 2.59 Å; H at 2.08 Å; nearest metal In at 2.84 Å", "from_the_defect_Å": 1.55, "in_the_perfect_film": "O at 2.04, 2.08, 2.13, 2.19 and 2.28 Å; nearest metal Ga at 3.04 Å", "moved_from_there_Å": 0.48, "s_electrons_gained_in_r²SCAN": 0.06, "initial-state_shift_in_r²SCAN_eV": 0.34, "of_which_the_change_from_the_perfect_film_eV": 0.58, "shift_with_the_hole_eV": {"r²SCAN": -0.24, "LAK": -0.26, "HSE06": -0.29}}], "other_atoms_within_4_Å": {"columns": "the atom (and its neighbours), its distance from the defect in Å, its initial-state shift in r²SCAN, and the change in that from the perfect film, in eV", "rows": ["O 102 (In2Zn2) 2.57 -0.07 0.24", "O 140 (InGa2Zn, was InGaZn2) 2.65 -0.46 -0.01", "Ga 24 (5 O, was 4 O) 2.76 -0.02 -0.03", "O 81 (In2Zn2) 2.87 -0.07 0.22", "O 164 (InGa2Zn) 2.88 -0.42 -0.21", "O 101 (Ga2Zn) 2.97 -0.27 0.00", "O 122 (In3Ga, was In3) 2.98 -0.08 0.24", "O 136 (InGa2) 3.01 -0.07 -0.04", "O 88 (InGaZn2) 3.11 -0.08 0.19", "O 124 (In3Zn) 3.14 -0.26 0.03", "O 132 (InGa2Zn, was Ga2Zn) 3.17 0.32 0.04", "O 127 (In2Zn2) 3.21 -0.22 -0.12", "Ga 28 (4 O) 3.33 -0.06 0.02", "O 104 (Ga2Zn) 3.34 0.05 0.03", "In 14 (6 O) 3.35 -0.11 0.03", "O 92 (Ga3) 3.45 0.00 -0.25", "Zn 64 (5 O, was 4 O) 3.52 0.00 -0.09", "Ga 37 (4 O) 3.54 -0.04 -0.05", "Zn 51 (4 O) 3.59 -0.26 0.13", "Ga 39 (5 O) 3.66 -0.49 0.08", "O 158 (InGa2) 3.66 0.09 0.02", "Zn 50 (5 O) 3.69 0.14 0.01", "Zn 57 (5 O, was 4 O) 3.78 0.26 0.10", "In 13 (5 O) 3.95 0.03 0.06"]}, "initial-state_shifts_in_r²SCAN_of_the_cell's_95_O": {"mean_change_from_the_perfect_film_of_the_15_within_4_Å_eV": 0.01, "greatest_eV": {"here": 0.76, "at_the_same_sites_in_the_perfect_film": 0.97}, "number_over_+0.8_eV": {"here": 0, "at_the_same_sites_in_the_perfect_film": 1}}, "rough_addition_to_the_shifts_beside_the_defect_if_it_were_alone,_with_no_background_or_free_carriers,_as_a_point_charge_in_the_film's_calculated_static_permittivity_eV": -0.26, "mean_seconds_for_one_hole_on_16_vCPUs,_with_the_last_two_starting_from_r²SCAN's_orbitals": {"the start in PBEsol": 276, "r²SCAN": 481, "LAK": 541, "HSE06": 2874}, "run_times": ["r²SCAN ground state, with core levels and field gradients, in VASP, 2 runs (168 atoms): 542 to 1,088 s each on 16 vCPUs (AMD EPYC, Intel Xeon).", "single points with a core hole in r²SCAN, then LAK, then HSE06, in VASP, 4 runs (168 atoms): 3,523 to 5,085 s each on 16 vCPUs (AMD EPYC, Intel Xeon).", "LAK ground state, with core levels and field gradients, in VASP (168 atoms): 959 s on 16 vCPUs (AMD EPYC).", "HSE06 ground state, with core levels and field gradients, in VASP (168 atoms): 3,963 s on 16 vCPUs (AMD EPYC)."]}